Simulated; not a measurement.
{"formula": "Cu2HgGeSe2S2", "space_group": "C2", "property": "Seebeck coefficient against doping and temperature", "of": {"carriers": "electrons"}, "method": {"name": "Boltzmann equation at a constant relaxation time, on r²SCAN's bands with spin–orbit coupling", "program": "The DFT code and BoltzTraP2 26.3.1", "known_error": "In our tests on six undoped semimetals at 300 K, it had the wrong sign in four, and missed the measured coefficients by 9 to 177 μV/K. In later tests with the DFT code on ScAs and WSi₂, whose bands overlap by over 1 eV, it had the right signs, and missed their small coefficients by up to 7 μV/K. In our tests on 18 doped crystals with gaps under 1 eV in r²SCAN, it missed 76 measured coefficients by 24 μV/K in the median, and nine in ten by under 100."}, "notes": ["BoltzTraP2 interpolated the bands from 329 k-points that symmetry leaves distinct, and misses further points near the edges by about 5 meV.", "The undoped values hang on the gap, and the coefficient above all on the assumption that electrons and holes have the same relaxation time.", "Each mass is that of one parabolic band with as many electrons and the same conductivity or Seebeck coefficient. Those are of the electrons alone, and count the undoped crystal's own among them.", "The values without an axis are for grains of all orientations side by side. In so low a symmetry the axes are the conductivity's principal ones, which are found anew at each doping and temperature.", "While one sign of carrier conducts, the coefficient depends on how the relaxation time changes with energy, and not on its length. The second set of values has scattering in proportion to the density of states, which in doped crystals missed measurements by more, nearly always falling short, and sometimes had the wrong sign.", "Doping only moves the Fermi level in the static crystal's bands, which is crude at 10²¹ per cm³. Phonon drag and polarons are left out, and whether the crystal can be so doped or so heated isn't calculated.", "The remaining notes are on the crystal's structure and ground state.", "The ground state's two gaps alone don't show whether spin–orbit coupling has inverted the bands.", "r²SCAN puts Cu's and Ag's filled d levels too high, so such a compound's gap is typically 0.6 to 1.1 eV too narrow, and can close."], "caution": "Some of these results are doubtful; see the notes after them.", "values": {"net_doping_per_cm3": [1e+18, 1e+19, 1e+20, 1e+21], "seebeck_coefficient_microvolt_per_K": {"300 K": [-110, -55, -48, null], "600 K": [-79, -102, -88, null], "900 K": [-73, -103, -122, null]}, "seebeck_coefficient_with_scattering_by_density_of_states_microvolt_per_K": {"300 K": [-39, -3, 18, null], "600 K": [-41, -15, 24, null], "900 K": [-33, -23, 19, null]}, "seebeck_coefficient_by_axis_microvolt_per_K": {"best conducting": {"300 K": [-100, -51, -49, null], "600 K": [-63, -93, -89, null], "900 K": [-58, -88, -125, null]}, "second": {"300 K": [-113, -57, -49, null], "600 K": [-78, -104, -89, null], "900 K": [-71, -103, -125, null]}, "third": {"300 K": [-120, -58, -48, null], "600 K": [-100, -110, -85, null], "900 K": [-94, -119, -116, null]}}, "conductivity_over_relaxation_time_1e18_per_ohm_m_s": {"300 K": [0.46, 2.2, 11, null], "600 K": [1.2, 2.2, 11, null], "900 K": [2.6, 3.1, 11, null]}, "conductivity_over_relaxation_time_by_axis_1e18_per_ohm_m_s": {"best conducting": {"300 K": [0.58, 2.5, 11, null], "600 K": [1.4, 2.4, 11, null], "900 K": [2.9, 3.4, 11, null]}, "second": {"300 K": [0.42, 2.1, 11, null], "600 K": [1.2, 2.1, 11, null], "900 K": [2.6, 3.1, 11, null]}, "third": {"300 K": [0.38, 2.0, 11, null], "600 K": [1.0, 2.0, 11, null], "900 K": [2.4, 2.8, 10, null]}}, "undoped_seebeck_coefficient_microvolt_per_K": {"300 K": -96, "600 K": -69, "900 K": -69}, "undoped_seebeck_coefficient_with_scattering_by_density_of_states_microvolt_per_K": {"300 K": -77, "600 K": -45, "900 K": -34}, "undoped_seebeck_coefficient_by_axis_microvolt_per_K": {"best conducting": {"300 K": -73, "600 K": -52, "900 K": -54}, "second": {"300 K": -99, "600 K": -67, "900 K": -66}, "third": {"300 K": -132, "600 K": -93, "900 K": -90}}, "undoped_conductivity_over_relaxation_time_1e18_per_ohm_m_s": {"300 K": 0.26, "600 K": 1.1, "900 K": 2.6}, "undoped_conductivity_over_relaxation_time_by_axis_1e18_per_ohm_m_s": {"best conducting": {"300 K": 0.35, "600 K": 1.4, "900 K": 2.9}, "second": {"300 K": 0.24, "600 K": 1.1, "900 K": 2.6}, "third": {"300 K": 0.21, "600 K": 0.97, "900 K": 2.3}}, "undoped_carriers_of_each_sign_per_cm3": {"300 K": 5.3e+17, "600 K": 4e+18, "900 K": 1.3e+19}, "fermi_level_above_the_conduction_band_bottom_eV": {"300 K": [0.07, 0.22, 0.5, null], "600 K": [0.12, 0.2, 0.48, null], "900 K": [0.18, 0.22, 0.44, null]}, "conductivity_mass_in_electron_masses": {"300 K": [0.071, 0.13, 0.25, null], "600 K": [0.12, 0.14, 0.26, null], "900 K": [0.17, 0.18, 0.27, null]}, "seebeck_mass_in_electron_masses": {"300 K": [0.05, 0.086, 0.35, null], "600 K": [0.079, 0.099, 0.33, null], "900 K": [0.14, 0.15, 0.34, null]}, "highest_power_factor_over_relaxation_time_1e10_W_per_m_K2_s": {"300 K": 2.7, "600 K": 9.4, "900 K": 19}, "doping_at_that_power_factor_per_cm3": {"300 K": 1e+20, "600 K": 1e+20, "900 K": 1e+20}, "seebeck_coefficient_at_that_power_factor_microvolt_per_K": {"300 K": -48, "600 K": -86, "900 K": -114}, "with_a_coefficient_of_at_least_100_microvolt_per_K": {"highest_power_factor_over_relaxation_time_1e10_W_per_m_K2_s": {"300 K": 0.62, "600 K": 2.4}, "doping_at_that_power_factor_per_cm3": {"300 K": 2e+18, "600 K": 1e+19}, "seebeck_coefficient_at_that_power_factor_microvolt_per_K": {"300 K": -100, "600 K": -100}}, "gap_of_these_bands_eV": 0.06}, "structure": {"cell": {"a": 12.11, "b": 5.64, "c": 5.656, "beta": 117.1}, "sites": [["Cu", "4c", 0.2505, 0, 0.2803], ["Hg", "2a", 0, 0.5024, 0], ["Ge", "2b", 0, 0.0176, 0.5], ["Se", "4c", 0.1398, 0.7805, 0.8652], ["S", "4c", 0.1323, 0.234, 0.4036]], "relaxed_in": "r²SCAN", "starting_structure": "a calculated one from the Open Quantum Materials Database"}, "ground_state": {"method": "r²SCAN", "program": "dft", "energy_above_hull_meV_per_atom": 19, "magnetic_order": "none"}, "notes_on_the_results": {"notes": ["The undoped crystal's own electrons and holes change the coefficient by 10 μV/K or more up to 10¹⁸ per cm³ at 300 K, up to 10¹⁹ at 600 K and up to 10¹⁹ at 900 K, and the second set's often at heavier doping and lower temperature too. Those values hang on the gap, and on giving electrons and holes the same relaxation time. r²SCAN usually makes a gap too narrow. HSE06 gives these bands a gap of 0.74 eV.", "The bands have a gap of 0.06 eV, against a gap of 0.06 eV without spin–orbit coupling. A narrow gap or an overlap can change much with the method, and these results with it.", "Within 0.3 eV of their bottom, the conduction bands have minima at Γ (one valley).", "A null Seebeck coefficient at one doping is where the Fermi level would lie over 0.5 eV beyond the gap, which wasn't calculated.", "The highest power factor is sought among the dopings of 10¹⁷ to 10²¹ per cm³ that give the coefficient the carriers' own sign, and leave the Fermi level within 0.5 eV of the gap. At 300, 600 and 900 K it is still rising at one of those limits. At 300 and 600 K its coefficient is under 100 μV/K in size, so the carriers' own conduction of heat would leave a poor thermoelectric."]}, "run_times": {"this_property": ["r²SCAN+SOC single point with band energies, 4 runs (8 atoms, 336 k-points): from 46 s (bands at 5 k-points) to 1.7 min (bands at 125 k-points) on 16 vCPUs (AMD EPYC), summing to 5.3 min.", "BoltzTraP2, band interpolation and Boltzmann transport (8 atoms, 10 bands, 329 irreducible k-points): 24 s on 4 vCPUs (AMD EPYC).", "BoltzTraP2, band interpolation and search for valleys (8 atoms, 10 bands, 329 irreducible k-points): 21 s on 4 vCPUs (AMD EPYC).", "Together these used 87 vCPU-minutes."]}}